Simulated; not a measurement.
{"property": "formation energy and charge levels of a defect in a 2D semiconductor or insulator", "host": "monolayer GaSe (GaSe type)", "formula": "GaSe", "defect": "Cd on a site of Ga", "symbol": "Cd_Ga", "series": ["Atoms on a site of Ga, in monolayer GaSe, with what is put in changing", "Monolayers with Cd on the site of a cation, with the host changing"], "method": "Plane-wave PAW DFT in our DFT code, on a free-standing monolayer that repeats only in its plane, with no symmetry and no vibrations. r²SCAN+rVV10 made 60 rough relaxations in a cell of 48 sites at one k-point, from different sites, remade bonds, random moves and net spins, and from the lowest neutral shapes among 120 relaxations in the learned potential PET-MAD and in another. r²SCAN+rVV10 relaxed the lowest few at each charge in the main cell of 144 sites at Γ, and HSE06, which has no dispersion here, relaxed the lowest few of those, and each charge's shape at the next. r²SCAN+rVV10 also tried HSE06's lowest. rev-vdW-DF2 relaxed only r²SCAN+rVV10's lowest, or failing that HSE06's. Each of these three functionals has its own lattice, which is held. Forces were brought under 0.025 eV/Å. The charges from −2 to +2 were tried. The screened hybrid is a single point on HSE06's structure. It is r²SCAN with a share of exact exchange that follows the sheet's calculated screening, from 13% at short range to 100% at long range. Spin–orbit coupling is only in the values that name it, which are single points with any moment along the normal. Each listed charge's lowest state in the main cell was tested by our DFT code's search for lower electronic states. A charged cell is corrected to a lone defect by our own form of the dielectric-slab correction (after Komsa and others, Phys. Rev. X 4, 031044), with r²SCAN+rVV10's static polarisabilities and the far atoms' potentials.", "lab_check_and_known_error": "This kind missed its lab check for levels, sites and ionisation energies, and passed it for the type of doping. The levels were measured by tunnelling in Mo and W dichalcogenides on substrates, while these sheets are free, and are themselves uncertain by 0.1 to 0.35 eV. With spin–orbit shifts added, HSE06's one-electron levels missed 21 measured depths by 0.30 eV on average (14% of the gap, against a mark of 10%), mostly by being shallower, and ordered 87% of clearly different pairs rightly. Its charge transition levels missed 12 by 0.29 eV (15%), the screened hybrid's by 0.27 (14%), and both ordered only 55% rightly. HSE06 had the measured type of doping in 24 of 26 cases, and the site, shape or spin in 10 of 14, some of them measured on thicker crystals, and two hosts' ionisation energies missed by 3% on average. Before doubtful measurements were set aside those were 25 of 29, 10 of 15 and, for three hosts, 6%. No formation energy was checked against a measurement. In r²SCAN+rVV10, and mostly in Mo and W dichalcogenides, a cell about twice as large moved formation energies and levels by 0.02 eV on average (under 1% of the mean energy or gap), though a shallow carrier's can move by 0.2. In that functional VASP repeated 49 formation energies to 0.02 eV on average (0.7% of their mean size), and 99 levels to under 0.01 eV (0.3% of the gap). In 59 cases from across this kind, a search with three times the starts found an HSE06 state that was over 0.1 eV lower (4% of a typical gap) at 10 of 195 charges, by up to 0.85 eV, though at none in a Mo or W dichalcogenide.", "definitions": "A defect counts as named while its guests stay near their sites and no other atom leaves its own by most of a bond. Other defects of the same atoms, such as swaps, weren't searched in full. Charge transition levels are thermodynamic, between the lowest shapes and spins found at each charge, and include the weakly screened energy of charging a sheet in vacuum. Of the band gaps, only the screened hybrid's and G₀W₀'s have that energy too, so a level just beyond another method's edge (a negative depth) can be inside a free sheet's gap. The screened hybrid's depths can be a few tenths of an eV too large, as its gap is mostly wider than G₀W₀'s and lacks spin–orbit coupling. A substrate or a dielectric would narrow the gap, and make donors and acceptors shallower. A carrier spreads over the cell if its mean weight on the outer half of the atoms is over 60% of that on all. A charge that is only such a carrier isn't counted, and a method that doesn't hold a charge has no value for its levels. A defect that is positive at mid-gap acts as a donor, and one that is negative as an acceptor, while a neutral one may still be a deep trap. There two charges are given where a level lies within 0.1 eV, and a neutral defect's spread carrier counts as given up. The screening length is 2π times the in-plane polarisability. One-electron levels are Kohn–Sham eigenvalues above that method's valence band, aligned by the far atoms with no charge correction. They're among the ten bands on either side of the last filled one, less those that spread over the cell. Without spin or spin–orbit coupling each holds two electrons. HSE06's solid reservoirs have r²SCAN+rVV10's cells, which are scaled to its own minimum unless they hold layers, chains or molecules. In a limit that is rich in one of the host's elements, the monolayer sets the other's, and no further compound is considered. A method in which the monolayer is unstable against its elements has no such limits. Heights count from the bent sheet, and nearest atoms are in Å from the defect's middle, with z along the normal. Moments are Hirshfeld's. A small v is a vacancy.", "notes": ["Cd_Ga(+1) is counted, in r²SCAN+rVV10 and the runs that start from it, with another shape. There: One Cd lies 0.81 Å outwards from a site of Ga, with 3 Se at 2.52 Å. From it, that site's other neighbours are 1 Ga at 3.97 Å.", "At the charge +2, r²SCAN+rVV10 didn't hold a further hole at the defect.", "At the charge -2, r²SCAN+rVV10 didn't hold a further electron at the defect."], "host_values": {"lattice_constants_Å": {"HSE06": [3.776], "r²SCAN+rVV10": [3.751], "rev-vdW-DF2": [3.793]}, "bonds_in_HSE06_Å": {"Ga–Ga": [2.46], "Ga–Se": [2.47]}, "band_gap_eV": {"HSE06": 2.85, "screened hybrid": 3.74, "r²SCAN+rVV10": 2.59, "rev-vdW-DF2": 1.86, "r²SCAN+rVV10 with spin–orbit coupling": 2.57, "G₀W₀ from r²SCAN, on HSE06's structure": 3.68}, "valence_band_from_the_vacuum_eV": {"HSE06": -6.31, "screened hybrid": -6.79, "r²SCAN+rVV10": -6.08, "rev-vdW-DF2": -6.02, "r²SCAN+rVV10 with spin–orbit coupling": -6.06}, "static_screening_length_in_r²SCAN+rVV10_Å": 37.5, "carriers_trapped_by_the_perfect_sheet": {"about": "In the same cells and methods, the sheet with no defect was searched for a pair of holes or of electrons that traps itself, from joined atoms and broken bonds, and in HSE06 for a single carrier, from a few distortions. A positive depth means that they are lower trapped than in the band, and a negative one that the state is metastable. No barrier to trapping was calculated, and none of this was checked against a measurement.", "states": [{"carriers": "two electrons", "structure_in_HSE06": "One Ga lies 0.44 Å inwards and 0.91 Å sideways from a site of Ga, with 2 Ga at 2.42 and 2.65 Å and 2 Se at 2.49 Å. From it, that site's other neighbours are 1 Se at 3.48 Å. One Ga lies 0.45 Å inwards and 0.92 Å sideways from a site of Ga, with 2 Ga at 2.42 and 2.65 Å and 2 Se at 2.48 and 2.50 Å. From it, that site's other neighbours are 1 Se at 3.50 Å. Those two sites are 4.51 Å apart.", "transition": "(0/-2)", "below_the_conduction_band_eV": {"HSE06": -0.55, "screened hybrid": -0.11, "r²SCAN+rVV10": -0.57}}, {"carriers": "a hole", "structure_in_HSE06": "No bond is made or broken. The largest moment is 0.08 μB, on Se.", "transition": "(+1/0)", "above_the_valence_band_eV": {"HSE06": -0.27, "screened hybrid": 0.17}}, {"carriers": "two holes", "structure_in_HSE06": "Of the host's atoms, these have drawn apart: Ga–Ga from 2.46 to 4.26 Å.", "transition": "(+2/0)", "above_the_valence_band_eV": {"HSE06": -0.57, "screened hybrid": -0.21, "r²SCAN+rVV10": -0.91}}]}, "formation_energy_eV_per_formula_unit": {"HSE06": -1.42, "r²SCAN+rVV10": -1.26, "rev-vdW-DF2": -1.06}}, "formation_energy_when_neutral_eV": {"from hcp Cd and solid Ga (Cmce)": {"HSE06": 1.28, "r²SCAN+rVV10": 1.25, "rev-vdW-DF2": 1.16}, "on the two limits": "They are lower bounds, since a guest's own compounds with the host's elements may form first, which can raise them by several eV.", "Ga-rich, with Cd from hcp Cd": {"HSE06": 1.28, "r²SCAN+rVV10": 1.25, "rev-vdW-DF2": 1.16}, "Se-rich, with Cd from hcp Cd": {"HSE06": -0.14, "r²SCAN+rVV10": -0.01, "rev-vdW-DF2": 0.1}}, "charge_with_the_Fermi_level_at_mid_gap": {"HSE06": "-1", "screened hybrid": "-1", "r²SCAN+rVV10": "-1", "rev-vdW-DF2": "-1"}, "charges_stable_within_the_gap": {"HSE06": [1, 0, -1], "screened hybrid": [1, 0, -1]}, "charge_transition_levels": [{"transition": "(+1/0)", "caution": "Some of these results are doubtful; see the notes after them.", "from_the_vacuum_eV": {"HSE06": -5.84, "screened hybrid": -6.05, "r²SCAN+rVV10": -6.14, "rev-vdW-DF2": -6.08, "r²SCAN+rVV10 with spin–orbit coupling": -6.14}, "above_the_valence_band_eV": {"HSE06": 0.47, "screened hybrid": 0.74, "r²SCAN+rVV10": -0.06, "rev-vdW-DF2": -0.06, "r²SCAN+rVV10 with spin–orbit coupling": -0.08}, "below_the_conduction_band_eV": {"HSE06": 2.37, "screened hybrid": 3.0, "r²SCAN+rVV10": 2.65, "rev-vdW-DF2": 1.93, "r²SCAN+rVV10 with spin–orbit coupling": 2.65}, "notes_on_the_results": {"caution": ["At the charge +1, r²SCAN+rVV10 has another shape or spin than HSE06, and rev-vdW-DF2 starts from that."]}}, {"transition": "(0/-1)", "from_the_vacuum_eV": {"HSE06": -5.28, "screened hybrid": -5.3, "r²SCAN+rVV10": -5.26, "rev-vdW-DF2": -5.31, "r²SCAN+rVV10 with spin–orbit coupling": -5.26}, "above_the_valence_band_eV": {"HSE06": 1.03, "screened hybrid": 1.49, "r²SCAN+rVV10": 0.82, "rev-vdW-DF2": 0.71, "r²SCAN+rVV10 with spin–orbit coupling": 0.8}, "below_the_conduction_band_eV": {"HSE06": 1.82, "screened hybrid": 2.25, "r²SCAN+rVV10": 1.77, "rev-vdW-DF2": 1.16, "r²SCAN+rVV10 with spin–orbit coupling": 1.77}}], "agreement_of_the_methods": "HSE06, r²SCAN+rVV10 and rev-vdW-DF2 agree on the sign of the formation energy from the elements, and span 0.12 eV, or 9% of the largest. HSE06, screened hybrid, r²SCAN+rVV10 and rev-vdW-DF2 agree on its charge at mid-gap. From the vacuum, the 4 functionals' (+1/0) levels span 0.30 eV, or 11% of HSE06's gap. From the vacuum, the 4 functionals' (0/-1) levels span 0.05 eV, or 2% of HSE06's gap.", "states": [{"charge": 1, "method": "HSE06", "net_spin_μB": 0, "structure": "One Cd lies 1.08 Å outwards from a site of Ga, with 3 Se at 2.53 Å. From it, that site's other neighbours are 1 Ga at 4.37 Å.", "Bader_charges_e": ["Cd +0.74"], "one_electron_levels_in_the_gap_eV": {"HSE06": ["2.32: empty, 48% on Ga, 42% on Se, 10% on Cd", "2.59: empty, 53% on Ga, 46% on Se"], "r²SCAN+rVV10 with spin–orbit coupling": ["1.53 (×2): empty", "2.28 (×2): empty"]}, "charge_correction_eV": 0.76, "nearest_atoms": ["Cd 0.00 0.00 2.32", "Se 0.00 2.52 2.58", "Se 2.18 -1.26 2.58", "Se -2.18 -1.26 2.58", "Ga 0.00 -0.01 -2.05"]}, {"charge": 0, "method": "HSE06", "net_spin_μB": 1, "structure": "One Cd lies 0.15 Å outwards from a site of Ga, with 3 Se at 2.60 Å and 1 Ga at 2.78 Å.", "largest_moments_μB": ["Ga 0.25", "Cd 0.18", "Se 0.10", "Se 0.10", "Se 0.10", "Se 0.06", "Se 0.06"], "Bader_charges_e": ["Cd +0.59"], "one_electron_levels_in_the_gap_eV": {"HSE06": ["0.15: up, filled, 61% on Se, 30% on Ga, 9% on Cd", "1.12: down, empty, 50% on Se, 32% on Ga, 17% on Cd"], "r²SCAN+rVV10 with spin–orbit coupling": ["0.12: filled", "0.62: empty"]}, "nearest_atoms": ["Cd 0.00 0.00 1.43", "Ga 0.00 0.00 -1.35", "Se 0.00 2.38 2.49", "Se 2.06 -1.19 2.49", "Se -2.06 -1.19 2.49", "Ga -1.89 3.32 1.30", "Ga -3.82 -0.02 1.29", "Ga 1.89 3.32 1.29", "Ga -1.93 -3.30 1.29"]}, {"charge": -1, "method": "HSE06", "net_spin_μB": 0, "structure": "One Cd lies 0.07 Å outwards from a site of Ga, with 1 Ga at 2.56 Å and 3 Se at 2.67 Å.", "Bader_charges_e": ["Cd +0.52"], "one_electron_levels_in_the_gap_eV": {"HSE06": ["0.06 (×2): filled, 64% on Se, 36% on Ga", "0.35: filled, 58% on Se, 29% on Ga, 13% on Cd"], "r²SCAN+rVV10 with spin–orbit coupling": ["0.06 (×4): filled", "0.34 (×2): filled"]}, "charge_correction_eV": 0.74, "nearest_atoms": ["Cd 0.00 0.00 1.36", "Ga 0.00 0.00 -1.20", "Se 2.04 -1.18 2.60", "Se 0.00 2.36 2.60", "Se -2.05 -1.18 2.60", "Ga 3.74 -0.05 1.30", "Ga 1.82 3.27 1.30", "Ga -1.83 3.27 1.30", "Ga 1.92 -3.22 1.30", "Ga -1.92 -3.21 1.30", "Ga -3.75 -0.05 1.30"]}], "run_times": ["r²SCAN+rVV10 single point in our DFT code (48 atoms): 17 s on 4 vCPUs (AMD EPYC).", "r²SCAN+rVV10 rough relaxations of the search, up to eight in turn, in our DFT code, 16 runs (48 atoms): 41 to 2,368 s each on 4 vCPUs (AMD EPYC, Intel Xeon).", "relaxations with a learned potential, and not DFT (48 atoms): 8 s on one shared H100.", "relaxations with the learned potential PET-MAD, and not DFT (48 atoms): 54 s on 16 vCPUs (Intel Xeon).", "r²SCAN+rVV10 single point in our DFT code, 5 runs (144 atoms): 64 to 163 s each on 16 vCPUs (AMD EPYC, Intel Xeon).", "r²SCAN+rVV10 relaxation in our DFT code, 7 runs (144 atoms): 95 to 505 s each on 16 vCPUs (AMD EPYC, Intel Xeon).", "HSE06 single point in our DFT code (144 atoms): 14 s on one H200.", "HSE06 relaxation in our DFT code, 8 runs (144 atoms): 15 to 36 s each on one H100.", "HSE06 search for a lower electronic state in our DFT code, 3 runs (144 atoms): 46 to 67 s each on one H100.", "r²SCAN+rVV10 search for a lower electronic state in our DFT code, 3 runs (144 atoms): 275 to 977 s each on 16 vCPUs (Intel Xeon).", "screened hybrid single point in our DFT code (144 atoms): 48 s on one H200.", "screened hybrid single point with a search for a lower electronic state in our DFT code, 3 runs (144 atoms): 63 to 140 s each on one H100.", "rev-vdW-DF2 single point in our DFT code (144 atoms): 47 s on 16 vCPUs (AMD EPYC).", "rev-vdW-DF2 relaxation with a search for a lower electronic state in our DFT code, 3 runs (144 atoms): 119 to 1,068 s each on 16 vCPUs (AMD EPYC, Intel Xeon).", "r²SCAN+rVV10 spin–orbit single point in our DFT code (144 atoms): 16 s on one H200.", "r²SCAN+rVV10 spin–orbit single point with a search for a lower electronic state in our DFT code, 3 runs (144 atoms): 17 to 52 s each on one H100."]}